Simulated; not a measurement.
{"formula": "GeO2", "space_group": "P3_121", "property": "a dopant's or impurity's charge states, levels and formation energy", "of": {"defect": "interstitial Zn"}, "series": ["Guests between the atoms in GeO2 (P3_121)", "Zn between the atoms in different crystals"], "results": {"r²SCAN": {"method": {"name": "r²SCAN supercell at one k-point, searched from several starting structures in PBEsol, corrected for its size, and set against HSE06's band edges, with the energies of the states that are stable or nearly so from a larger supercell of 162 atoms", "program": "VASP 6.6.1 for the supercells and the alignment of the band edges, and our DFT code for the host's permittivities, gap in HSE06 and competing phases, with our own scripts for the search, the relaxations and the size correction", "known_error": "As it's run here, against 10 measured levels of interstitials (all in Si or Ge), this method was 0.08 eV off on average, or 7% of the gap (18% at worst), where guessing mid-gap is 27% off. Any that it didn't find in the gap (2) count as at its edge. That passed our mark. The tests of the method as it's run here weren't blind: the calculation, and our rules for which values count, were refined after results on those cases had been seen, though nothing was fitted to them. Formation energies were checked only for 8 interstitial 3d metals in Si, and were 0.43 eV (16%) from measured ones on average, and mostly too low.", "formation_energies": "They are VASP's, all raised by 0.01 eV, which is our DFT code's difference from it on single points at a charge of +2, each with its own elements. That is because VASP's PAW files here are lighter."}, "values": {"host_band_gap_in_HSE06_eV": 5.49, "stable_charges": [2, 0], "further_charges_may_be_stable": true, "transition_levels": [{"charges": "+2/0", "above_valence_band_eV": 4.06, "below_conduction_band_eV": 1.43}], "formation_energy_with_fermi_level_at_valence_band_top_eV": {"+2": -5.45, "0": 2.66}, "formation_energy_with_fermi_level_in_mid_gap_eV": 0.03, "growth_for_these_energies": {"favours_the_defect": "most", "chemical_potentials_from_elements_at_0_K_eV": {"Zn": -1.01}, "in_equilibrium_with": ["elemental Ge", "solid Zn₂Ge₃O₈ from the Materials Project"]}}, "bader_charges": {"method": "Bader's partition of r²SCAN's density in our DFT code, on VASP's structures and spins, in units of e. They are usually much smaller than formal charges.", "by_the_cell's_charge": {"+2": {"guest": 1.38, "nearest_neighbours": [{"element": "O", "count": 4, "mean_charge": -1.28, "in_the_perfect_crystal": -1.27}]}, "0": {"guest": 1.36, "nearest_neighbours": [{"element": "O", "count": 4, "mean_charge": -1.27, "in_the_perfect_crystal": -1.27}]}}}, "second_code": {"method": "Our DFT code repeated the stable states in r²SCAN as single points on VASP's structures and spins, with its own PAW files and its own energies of the elements. It then searched each for a lower electronic state, with the spin free and the atoms held. The structures, the band edges, any change in a larger supercell and any hydrogen-like estimate are taken from the first calculation, so those aren't checked.", "levels_above_valence_band": {"(+2/0)": {"VASP_eV": 4.06, "dft_eV": 4.04, "difference_as_percent_of_the_gap": -0.3}}, "formation_energy_from_the_elements_in_mid_gap": {"VASP_eV": -0.98, "dft_eV": -0.97, "difference_as_percent": 1.1}, "search_by_charge": {"+2": "It found no state more than 0.05 eV lower.", "0": "It found no state more than 0.05 eV lower."}}}, "HSE06": {"method": {"name": "HSE06 supercell at one k-point, with the atoms relaxed from where r²SCAN left them after a search in PBEsol, and corrected for its size, with r²SCAN's changes of energy in a larger supercell of 162 atoms", "program": "Our DFT code, after the semilocal runs in VASP 6.6.1, with our own scripts for the search, the relaxations and the size correction", "known_error": "As it's run here, against 9 measured levels of interstitials (all in Si or Ge), this method was 0.13 eV off on average, or 12% of the gap (28% at worst), where guessing mid-gap is 26% off. Any that it didn't find in the gap (2) count as at its edge. That missed our pass mark, since it lacked over a fifth of the levels. It gave no value for 1 more. The tests of the method as it's run here weren't blind: the calculation, and our rules for which values count, were refined after results on those cases had been seen, though nothing was fitted to them."}, "values": {"host_band_gap_eV": 5.59, "stable_charges": [2, 0], "further_charges_may_be_stable": true, "transition_levels": [{"charges": "+2/0", "above_valence_band_eV": 4.1, "below_conduction_band_eV": 1.48}]}}, "DD-RSH-CAM": {"method": {"name": "DD-RSH-CAM supercell at one k-point, with the atoms relaxed from where r²SCAN left them after a search in PBEsol, and corrected for its size, with r²SCAN's changes of energy in a larger supercell of 162 atoms", "program": "Our DFT code, after the semilocal runs in VASP 6.6.1, with our own scripts for the search, the relaxations and the size correction", "known_error": "As it's run here, against 9 measured levels of interstitials (all in Si or Ge), this method was 0.23 eV off on average, or 20% of the gap (54% at worst), and mostly too high, where guessing mid-gap is 26% off. Any that it didn't find in the gap (2) count as at its edge. That missed our pass mark, since it lacked over a fifth of the levels. It gave no value for 1 more. The tests of the method as it's run here weren't blind: the calculation, and our rules for which values count, were refined after results on those cases had been seen, though nothing was fitted to them."}, "values": {"host_band_gap_eV": 8.38, "stable_charges": [2, 0], "further_charges_may_be_stable": true, "transition_levels": [{"charges": "+2/0", "above_valence_band_eV": 5.95, "below_conduction_band_eV": 2.43}]}}}, "agreement": "The functionals r²SCAN, HSE06 and DD-RSH-CAM agree that this defect can turn positive (a donor level), and that it is stable at a charge of +2 and 0. A level counts here however deep it is, and needn't dope the crystal. Further charges may be stable in each. The one level that can be compared is (+2/0): r²SCAN, HSE06 and DD-RSH-CAM put it 74%, 73% and 71% of the way up their gaps, and differ by 3% of the gap. These results aren't independent: the hybrids start from r²SCAN's structures and spins, or from each other's, and try no other charge, and r²SCAN takes HSE06's band edges.", "formation_energy_from_the_elements_in_mid_gap": {"about": "The guest comes from its element at 0 K, and any atom that it replaces returns to its own, so no compound limits their chemical potentials. The Fermi level is in the middle of HSE06's gap, and each method has its own lowest charge there. The elements have r²SCAN's structures and magnetic orders in each method, but for weak moments and moves worth under 0.05 eV, and any change that r²SCAN found in a larger supercell is added in each. Unless it's noted otherwise, the r²SCAN and rev-vdW-DF2 values are VASP's, shifted by our DFT code's difference from it on single points in r²SCAN. The HSE06 value comes from the same code and supercells as its levels, with no dispersion forces. The rev-vdW-DF2 value comes from single points in VASP on r²SCAN's structures and spins, at each charge within 0.5 eV of the lowest in r²SCAN. HSE06's and rev-vdW-DF2's formation energies haven't been checked against measurements.", "r²SCAN": {"program": "VASP, shifted towards our DFT code", "charge": 2, "energy_eV": -0.97}, "HSE06": {"program": "our DFT code", "charge": 2, "energy_eV": -0.74, "by_charge_with_fermi_level_at_valence_band_top_eV": {"+2": -6.33, "0": 1.87}}, "rev-vdW-DF2": {"program": "VASP, shifted towards our DFT code", "charge": 2, "energy_eV": -1.0}, "agreement": {"on_the_sign": "they agree", "spread_eV": 0.26}}, "explaining_quantities": {"about": "These are for the first supercell, and the charges that came out stable, except those whose energy is only an estimate. Each functional relaxes from the last one's structure, and stops once it's predicted to gain under 8 meV more (16 in r²SCAN, after its first step), so distances may be a few hundredths of an Å off its own minimum, or still the last one's. One k-point can split bonds that should be equal, by as much as 6% for a soft centre in a narrow gap, and so a splitting of that size doesn't show a real distortion. A guest's move off its site may be false too. Orbitals are Kohn–Sham ones at the supercell's one k-point, which misses the band edges, and count from that functional's own valence-band top with no correction for the cell's charge, so they aren't transition levels. The nearest atoms needn't all be bonded.", "host_band_edges_on_r²SCAN's_structure_with_the_mean_potentials_aligned": {"r²SCAN": {"valence_band_top_eV": 0.0, "conduction_band_bottom_eV": 4.24}, "HSE06": {"valence_band_top_eV": -0.88, "conduction_band_bottom_eV": 4.61}}, "host_static_permittivity_in_r²SCAN_principal_values": [5.9, 5.9, 6.0], "r²SCAN": {"moments_and_shares": "within VASP's atomic spheres", "by_charge": {"+2": {"nearest_atoms_Å": {"O": [1.97, 1.98, 2.08, 2.08]}, "largest_move_of_a_host_atom_Å": 0.37, "the_cell's_moment_μB": 0, "highest_filled_orbital": {"eV": -0.01, "percent_on_the_guest": 0}, "lowest_empty_orbital": {"eV": 4.13, "percent_on_the_guest": 4}}, "0": {"nearest_atoms_Å": {"O": [1.83, 1.94, 2.03, 2.11]}, "largest_move_of_a_host_atom_Å": 1.83, "the_cell's_moment_μB": 0, "highest_filled_orbital": {"eV": 2.32, "percent_on_the_guest": 1}, "lowest_empty_orbital": {"eV": 4.6, "percent_on_the_guest": 1}}}}, "HSE06": {"moments_and_shares": "Hirshfeld's and Voronoi's, in our DFT code", "by_charge": {"+2": {"nearest_atoms_Å": {"O": [1.99, 2.0, 2.09, 2.09]}, "largest_move_of_a_host_atom_Å": 0.38, "the_cell's_moment_μB": 0, "highest_filled_orbital": {"eV": -0.06, "percent_on_the_guest": 0}, "lowest_empty_orbital": {"eV": 5.64, "percent_on_the_guest": 5}}, "0": {"nearest_atoms_Å": {"O": [1.82, 1.94, 2.03, 2.13]}, "largest_move_of_a_host_atom_Å": 1.8, "the_cell's_moment_μB": 0, "highest_filled_orbital": {"eV": 2.67, "percent_on_the_guest": 1}, "lowest_empty_orbital": {"eV": 6.15, "percent_on_the_guest": 2}}}}, "DD-RSH-CAM": {"moments_and_shares": "Hirshfeld's and Voronoi's, in our DFT code", "by_charge": {"+2": {"nearest_atoms_Å": {"O": [1.98, 1.99, 2.09, 2.09, 2.41]}, "largest_move_of_a_host_atom_Å": 0.41, "the_cell's_moment_μB": 0, "highest_filled_orbital": {"eV": -0.08, "percent_on_the_guest": 0}, "lowest_empty_orbital": {"eV": 8.41, "percent_on_the_guest": 6}}, "0": {"nearest_atoms_Å": {"O": [1.81, 1.94, 2.01, 2.13]}, "largest_move_of_a_host_atom_Å": 1.77, "the_cell's_moment_μB": 0, "highest_filled_orbital": {"eV": 3.49, "percent_on_the_guest": 1}, "lowest_empty_orbital": {"eV": 8.94, "percent_on_the_guest": 2}}}}}, "structure": {"host": {"relaxed_in": "r²SCAN", "relaxed_by": "our DFT code", "cell": {"a": 4.988, "c": 5.674}, "sites": [["Ge", "3a", 0.4511, 0, "1/3"], ["O", "6c", 0.093, 0.6968, 0.4232]], "starting_structure": "a measured one from the Crystallography Open Database"}, "defect_in_r²SCAN": {"supercell_vectors_Å": [[-4.988, -8.639, 0.0], [-9.975, 0.0, 0.0], [0.0, 0.0, -11.349]], "the_16_nearest_atoms_from_the_guest_by_charge_Å": {"+2": [["O", 1.95, 0.09, 0.28], ["O", -1.05, -1.64, -0.36], ["O", -0.38, 1.58, 1.3], ["O", -1.15, 1.1, -1.35], ["O", -1.01, -0.83, 2.17], ["O", 1.27, 0.49, -2.28], ["Ge", -2.25, -1.34, 0.99], ["Ge", 2.29, 1.29, -1.07], ["Ge", -0.45, 0.69, 2.89], ["Ge", -0.35, 0.74, -2.95], ["O", -3.18, 0.03, 0.41], ["O", 1.57, 2.77, -0.47], ["Ge", -2.92, 1.11, -0.98], ["Ge", 0.51, 3.1, 0.92], ["Ge", 2.98, -1.26, 0.91], ["Ge", -0.38, -3.21, -0.99]], "0": [["O", -1.27, 1.3, -0.17], ["O", 0.83, -0.93, -1.49], ["O", -0.88, -1.8, 0.32], ["O", 1.45, 0.01, 1.53], ["Ge", -0.66, -2.23, -1.64], ["O", -1.67, -0.83, -2.24], ["Ge", -2.43, 1.36, 1.1], ["O", 1.45, 2.6, 0.6], ["Ge", 2.58, 1.34, 1.09], ["Ge", 0.05, -3.07, 1.11], ["O", -1.54, 1.71, 2.62], ["O", 3.4, 0.89, -0.38], ["Ge", 1.64, -1.06, 2.99], ["Ge", 1.87, -1.12, -2.89], ["O", 1.17, -3.45, -0.21], ["O", 1.04, -2.62, 2.5]]}}}, "notes": {"on all the methods": ["Charges from +2 to 0 were calculated, in a supercell of 72 atoms whose images lie 10.0 Å apart. There, at one mean-value k-point, away from Γ, VASP relaxed 36 defect structures with PBEsol, and then, with r²SCAN, the best at each charge that the defect held. A relaxation stops, often at its first step in the second functional, once it is predicted to gain under 4 meV more in the first or 8 meV in the second (16 after its first step), and that gain is counted. One that runs out of steps may have up to 50 meV left. The size correction (after Kumagai and Oba) uses a static permittivity of 5.9 to 6.0 by axis. Of the structures in PBEsol, 16 began from random places, at charges of +2 and 0. Where PBEsol left other forms near the best there, the lowest few were relaxed in r²SCAN too. Last, two in PBEsol began from the best structure of a nearby charge. That stage, with its finds carried to nearby charges, lowered the first supercell's own state by 1.61 eV at 0. Since the first supercell's size can decide between close structures, two more of them, at charges of +2 and 0, were relaxed in r²SCAN in a larger one too. For the charge 0 such a structure lies 0.28 eV (5% of HSE06's gap) below the earlier choice there, and about level with it in the first supercell. It takes that one's place in both cells. A structure that was replaced didn't go on to the hybrids, in which it could be the lower.", "No run was made at a negative charge, since the search stops where PBEsol shows no level of the defect's own for more electrons, so such a state isn't ruled out.", "Only its likeliest places and some random ones were calculated, so a lower one may have been missed.", "A guest that takes a host atom's site, and leaves that atom between the others, can count as this defect too, but the search often misses such forms. The values aren't compared with those of the two as separate defects, which may cost less.", "Only the nearest neighbours are listed, so longer bonds may be left out.", "Every value leaves out spin–orbit coupling, which in r²SCAN hardly changes the host's gap.", "The host was relaxed with its symmetry kept. On a coarser k-mesh that both codes took, VASP's gap with the supercell's PAW files differs from our DFT code's in HSE06 by −0.032 eV (−0.6%), and in DD-RSH-CAM by −0.039 eV (−0.5%).", "DD-RSH-CAM's share of exact exchange comes from the electronic permittivity in r²SCAN, and wasn't made self-consistent. Fitted to the screening in the random-phase approximation on r²SCAN's bands, its inverse range is 1.37 Å⁻¹.", "The search can still miss a lower structure. In 91 settled defects of a random sample, twelve further random starting structures at each charge that they held lowered the least energy at some Fermi level by over 0.1 eV in 11, in r²SCAN's first supercell. The median of those falls was 0.4 eV (17% of the gap), and the largest 1.9 eV. Counting unstable charges too, 27 of 424 states fell by over 0.1 eV. This record's values include no such further random structures.", "To scale any error here, 0.1 eV is 1.8% of this crystal's gap in HSE06. The tests and other runs of ours that the methods' notes cite mostly used earlier builds of the programs."], "on r²SCAN": ["Aligned by the mean electrostatic potential, HSE06's valence-band top lies 0.88 eV below r²SCAN's, and its conduction-band bottom 0.37 eV above r²SCAN's, whose gap is 4.24 eV with the supercell's settings. Unless it is said below, a deep level stays put while those edges move, so its depth changes by that edge's shift.", "With r²SCAN, VASP also relaxed the states that are stable or nearly so in a larger supercell, of 162 atoms whose images lie 14.3 Å apart, and corrected them likewise. That changed their energies by +0.01 eV at +2, +0.03 eV at +1, −0.02 eV at +1 with the electron trapped and −0.09 eV at 0. The results include those changes, while the structures and the relaxation that follows a capture are the first cell's. Any other charge takes the change of the nearest one that was repeated without a trapped carrier, or of that one's earlier structure where the larger cell chose another. Counting from the valence-band top, and with the structures that the larger cell chose, the first cell alone gave (+2/0) at 4.10 eV.", "The level (+2/0) takes more than one electron at once, but there the charge +1 lies 0.05 eV higher with its electron self-trapped (and its self-interaction taken out), so near that a negative U isn't shown.", "At a charge of +2, it has 4 O at 1.97 to 2.08 Å. At a charge of 0, it has 4 O at 1.83 to 2.11 Å, and one Ge atom has moved 1.8 Å away from it.", "From its element at 0 K, whatever else that would form, it costs 1.01 eV less.", "The following capture's numbers are only for information, and aren't settled, since one of its two states is never stable. At a charge of +1 the defect can capture a hole from the valence-band top, which frees 4.10 eV. The atoms then move, by 4.7 amu^½ Å in mass-weighted distance, and give 1.77 eV to phonons, so the emission peaks at 2.33 eV. Of that relaxation, 0.32 eV is the correction for the cell's size, mostly for the ions' polarisation beyond it. The motion and its forces are only those within the cell. By the forces that set off that motion, the phonons' mean energy is 62 meV, and so the Huang–Rhys factor is 29. That makes the band 0.78 eV wide at half its height in the cold, and 0.85 eV at 300 K. The two states' parabolas cross 0.77 eV up, which is the classical barrier to capture without light. Any error in HSE06's gap passes into these energies. This capture is at the level (+2/+1), 4.10 eV above the valence-band top and 1.38 eV below the conduction-band bottom. That isn't among the levels above, since the state at a charge of +1 misses being stable by 0.05 eV where it comes nearest. In that state the electron traps itself. 35% of its orbital is on one Ge, with 42% in all on three O nearby. The Ge's 4 bonds to O, of 1.73 to 1.83 Å, lengthen by between 0.07 and 0.17 Å. At one O, the angle between its two bonds closes from 126° to 109°.", "With the Fermi level at the valence-band top, the formation energy is −1.35 eV at a charge of +1. By these runs that charge is never stable.", "O₂ is taken as no richer than at 1000 K and 1 bar, and all else is at 0 K. With the Fermi level less than 2.73 eV above the valence-band top its energy is below zero, so it would form until it had pushed the Fermi level back.", "HSE06 often makes so wide a gap too narrow, by a few tenths of an eV or, in the widest, by over 2 eV, so levels may lie further from one edge or both than is given, and one just inside the true gap may be missed. The edges' error also passes into the formation energies of charged states, and of those with a shallow or localised carrier.", "The chemical potentials rest on energies at 0 K in r²SCAN, by our DFT code, of the elements, the host and any competing phases, each relaxed within its symmetry and searched for lower magnetic states in small cells. Those phases were picked from lists of known and predicted crystals by earlier calculations and learned potentials' estimates, so one may have been missed. Unmeasured cells that seem to be only the host with a little of the guest weren't counted.", "Between the charges +2 and 0 this Zn's Bader charge changes by only 0.02 e, so the carriers that make that difference probably lie mostly on the host's atoms."], "on HSE06": ["Our DFT code then relaxed the perfect cell and four of the defect's structures in HSE06, on the same lattice. The perfect cell's atoms moved by up to 0.06 Å, which gained 0.86 eV, and the defect's structures were given the same moves beforehand. The valence-band top and the gap of 5.58 eV are HSE06's by our DFT code for the crystal's own cell, whose atoms were relaxed likewise, but on a k-mesh and with its symmetry kept. That widened the gap by 0.10 eV.", "At each structure's end our DFT code searched for a lower electronic state, with the net spin free. The atoms were held in that search, so it can miss a state that is lower only once they have moved. For the states that count it found none more than 0.03 eV lower.", "With r²SCAN, VASP also relaxed the states that are stable or nearly so in a larger supercell, of 162 atoms whose images lie 14.3 Å apart, and corrected them likewise. That changed their energies by +0.01 eV at +2, −0.02 eV at +1 and −0.09 eV at 0. HSE06 wasn't run in that cell, and its energies at those charges are given the same changes. Any other charge takes the change of the nearest one that was repeated without a trapped carrier, or of that one's earlier structure where the larger cell chose another. Where its own electron is spread and not trapped, that state takes the change of the one without it.", "As the Fermi level rises through the gap, the defect's charge goes from +2 to 0. (+2/0) lies 4.10 eV above the valence-band top and 1.48 eV below the conduction-band bottom. It takes more than one electron at once (negative U), and there the charge +1 lies 0.75 eV higher. No negative state was found to be stable in the gap.", "Counting from the valence-band top, the study from r²SCAN's energies, in HSE06's gap of 5.49 eV on r²SCAN's structure, has (+2/0) at 4.06 eV.", "At a charge of +2, it has 4 O at 1.99 to 2.09 Å. At a charge of 0, it has 4 O at 1.82 to 2.13 Å, and one Ge atom has moved 1.8 Å away from it.", "The defect's own relaxation in HSE06 gained 0.04 eV at +2, 0.04 eV at +1 and 0.10 eV at 0.", "HSE06 often makes so wide a gap too narrow, by a few tenths of an eV or, in the widest, by over 2 eV, so levels may lie further from one edge or both than is given, and one just inside the true gap may be missed."], "on DD-RSH-CAM": ["Our DFT code then relaxed the perfect cell and four of the defect's structures in DD-RSH-CAM, on the same lattice. The perfect cell's atoms moved by up to 0.12 Å, which gained 3.44 eV, and the defect's structures were given the same moves beforehand. The valence-band top and the gap of 8.38 eV are DD-RSH-CAM's by our DFT code for the crystal's own cell, whose atoms were relaxed likewise, but on a k-mesh and with its symmetry kept. That widened the gap by 0.43 eV. DD-RSH-CAM's share of exact exchange falls from 100% at short range to 34% at long range, which is the inverse of the crystal's electronic permittivity, and is half way between at 0.3 Å.", "At each structure's end our DFT code searched for a lower electronic state, with the net spin free. The atoms were held in that search, so it can miss a state that is lower only once they have moved. For the states that count it found none more than 0.03 eV lower.", "With r²SCAN, VASP also relaxed the states that are stable or nearly so in a larger supercell, of 162 atoms whose images lie 14.3 Å apart, and corrected them likewise. That changed their energies by +0.01 eV at +2, −0.02 eV at +1 and −0.09 eV at 0. DD-RSH-CAM wasn't run in that cell, and its energies at those charges are given the same changes. Any other charge takes the change of the nearest one that was repeated without a trapped carrier, or of that one's earlier structure where the larger cell chose another. Where its own electron is spread and not trapped, that state takes the change of the one without it.", "As the Fermi level rises through the gap, the defect's charge goes from +2 to 0. (+2/0) lies 5.95 eV above the valence-band top and 2.43 eV below the conduction-band bottom. It takes more than one electron at once (negative U), and there the charge +1 lies 0.89 eV higher. No negative state was found to be stable in the gap.", "Counting from the valence-band top, the study from r²SCAN's energies, in HSE06's gap of 5.5 eV, has (+2/0) at 4.06 eV. That puts (+2/0) 1.43 eV below HSE06's conduction-band bottom.", "At a charge of +2, it has 5 O at 1.98 to 2.41 Å. At a charge of 0, it has 4 O at 1.81 to 2.13 Å, and one Ge atom has moved 1.8 Å away from it.", "The defect's own relaxation in DD-RSH-CAM gained 0.14 eV at +2, 0.17 eV at +1 and 0.36 eV at 0.", "In our tests on oxides of Zn, Cd or main-group metals, DD-RSH-CAM's gap was usually wider than the measured one, in nine of them by 0.7 eV on average. So this gap may be too wide, and levels may lie nearer one edge or both than is given."]}, "run_times": ["HSE06 single point, with a search for lower states, in our DFT code (72 atoms): 269 s on 8 vCPUs (AMD EPYC).", "HSE06 relaxation, with a search for lower states, in our DFT code, 5 runs (72 to 73 atoms): 270 to 1,086 s each on 8 vCPUs (AMD EPYC, Intel Xeon).", "HSE06 band edges of the host in our DFT code (9 atoms): 13 s on 16 vCPUs (AMD EPYC).", "HSE06 relaxation of the host's own cell in our DFT code (9 atoms): 27 s on 8 vCPUs (AMD EPYC).", "HSE06 band edges of the host in our DFT code (9 atoms): 71 s on 8 vCPUs (Intel Xeon).", "DD-RSH-CAM single point, with a search for lower states, in our DFT code (72 atoms): 865 s on 8 vCPUs (Intel Xeon).", "DD-RSH-CAM relaxation, with a search for lower states, in our DFT code, 5 runs (72 to 73 atoms): 883 to 2,374 s each on 8 vCPUs (AMD EPYC, Intel Xeon).", "DD-RSH-CAM band edges of the host in our DFT code (9 atoms): 24 s on 16 vCPUs (AMD EPYC).", "DD-RSH-CAM relaxation of the host's own cell in our DFT code (9 atoms): 123 s on 8 vCPUs (Intel Xeon).", "DD-RSH-CAM band edges of the host in our DFT code (9 atoms): 52 s on 8 vCPUs (Intel Xeon).", "HSE06 single point of a reference in our DFT code (2 atoms): 28 s on 8 vCPUs (AMD EPYC).", "r²SCAN single point, with a search for lower states, in our DFT code, 3 runs (72 to 73 atoms): 45 to 94 s each on 8 vCPUs (AMD EPYC, Intel Xeon).", "r²SCAN single point of a reference in our DFT code (2 atoms): 6 s on 8 vCPUs (AMD EPYC)."]}